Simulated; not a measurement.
{"formula": "SnSb4O12", "space_group": "I4/mmm", "property": "effective masses", "method": {"name": "r²SCAN without spin–orbit coupling or phonons, as the bare bands' conductivity masses, averaged over each edge's carriers at 300 K", "program": "The DFT code and BoltzTraP2 26.3.1", "known_error": "We have no test on bands as narrow as its holes', whose masses depend strongly on the functional, and whose real carriers often hop as small polarons, while in our tests the electrons' masses of 12 semiconductors were 8% off HSE06's."}, "notes": ["A carrier's mass is the harmonic mean over directions.", "The distance to the next band is the least at one k-point, among the states within 0.1 eV of the edge.", "Coordinates of k are in the reciprocal axes of the conventional cell.", "The remaining notes are on the crystal's structure and ground state.", "The gap of an oxide of Zn, Cd, In or tetravalent Sn in r²SCAN is often half the real one."], "values": {"electron_mass_mₑ": 0.33, "electron_masses_by_direction_mₑ": {"in the ab plane": 0.35, "along c": 0.29}, "electron_density_of_states_mass_mₑ": 0.32, "effective_density_of_conduction_states_at_300_K_per_cm3": 4.6e+18, "conduction_bottom_at": "Γ", "distance_to_the_next_conduction_band_eV": 2.41, "hole_mass_mₑ": 4.8, "hole_masses_by_direction_mₑ": {"in the ab plane": 5.7, "along c": 3.7}, "hole_density_of_states_mass_mₑ": 9.9, "effective_density_of_valence_states_at_300_K_per_cm3": 7.9e+20, "valence_top_at": "near k = (0, 0, 0.33)", "distance_to_the_next_valence_band_eV": 0.06}, "structure": {"cell": {"a": 7.697, "c": 7.314}, "sites": [["Sn", "2a", 0, 0, 0], ["Sb", "8f", 0.25, 0.25, 0.25], ["O", "8h", 0.3061, 0.3061, 0], ["O", "16n", 0, 0.2349, 0.1779]], "relaxed_in": "r²SCAN", "starting_structure": "a calculated one from the Alexandria database"}, "ground_state": {"method": "r²SCAN", "program": "dft", "energy_above_hull_meV_per_atom": 96, "magnetic_order": "none"}, "run_times": {"this_property": ["r²SCAN single point with band energies, 3 runs (17 atoms, 45 k-points): from 11 s (bands at 1 k-point) to 12 s (bands at 39 k-points) on 4 vCPUs (AMD EPYC), summing to 35 s.", "r²SCAN single point with band energies, 4 runs (17 atoms, 45 k-points): from 14 s (bands at 193 k-points) to 22 s (bands at 320 k-points) on 16 vCPUs (AMD EPYC), summing to 77 s.", "BoltzTraP2, band interpolation and Boltzmann transport (17 atoms, 8 bands, 427 irreducible k-points): 15 s on 4 vCPUs (AMD EPYC).", "Together these used 24 vCPU-minutes."]}}